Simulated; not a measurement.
{"formula": "Pd2NbGa", "space_group": "P4/mmm", "property": "optical response and colour of a metal", "method": {"name": "r²SCAN", "program": "dft", "known_error": "In our tests on 21 metals, its reflectance near 633 nm missed the measured one by 4 percentage points in the median, but by 19 to 28 in copper, TiN and AuAl₂, and in an earlier test by 38 in VN."}, "notes": ["The spectrum is that of independent particles, without local fields or spin–orbit coupling. The free electrons' damping isn't calculated, but taken as 0.1 eV. The transitions between bands are smeared by 0.1 eV, and their lifetimes, which would smooth peaks and dips, are left out.", "A reflectance is a flat surface's at normal incidence, and the colour is that of its mirror reflection in daylight. They and ε are means over polarisations. The film is free-standing and has that mean ε, and the sunlight is AM1.5G. The sphere is far smaller than the wavelength, and a value for a range is a mean over photon energy. The dip is the lowest clear local minimum from 390 to 750 nm, and its place is only rough.", "The lowest plasmon is taken as the first energy at which ε₁ rises through zero with an ε₂ under 2, or under 5 if that zero is sharp. The strongest peak of energy loss can lie far higher. Over 8 eV ε₁ often grazes zero, so the plasmon can be many eV wide, and another zero could have counted. Its energy hasn't been tested against measurement."], "values": {"unscreened_plasma_energy_of_free_electrons_eV": 5.9, "least_unscreened_plasma_energy_over_polarisations_eV": 5.38, "polarisation_of_plasmon_and_onset": "across c", "lowest_plasmon_eV": 12.38, "interband_onset_eV": null, "reflectance_percent": {"450 nm": 44, "550 nm": 50, "633 nm": 59, "650 nm": 61}, "permittivity_at_633_nm": {"ε1": -6.3, "ε2": 16}, "dip_in_reflectance": {"wavelength_nm": 460, "reflectance_percent": 43}, "interband_ε2": {"0.5 eV": 48, "0.75 eV": 29, "1 eV": 26, "1.25 eV": 24, "1.5 eV": 23, "2 eV": 15, "3 eV": 14, "5 eV": 10}, "plasmonic_quality_−ε1/ε2_at_633_nm": 0.38, "colour_CIELAB": {"L*": 77, "a*": 5, "b*": 8, "C*": 9}, "sunlight_absorbed_by_an_opaque_piece_percent": 38, "daylight_through_a_10_nm_film_percent": 31, "width_of_hyperbolic_range_eV": 0.0, "absorption_of_a_small_sphere_in_water_um2_per_um3": {"400 to 700 nm": 17, "700 to 1350 nm": 5.3}, "mean_interband_ε2_from_800_to_2500_nm": 27}, "structure": {"cell": {"a": 2.87, "c": 7.396}, "sites": [["Pd", "2g", 0, 0, 0.2761], ["Nb", "1c", 0.5, 0.5, 0], ["Ga", "1d", 0.5, 0.5, 0.5]], "relaxed_in": "r²SCAN", "starting_structure": "a calculated one from the Alexandria database"}, "ground_state": {"method": "r²SCAN", "program": "dft", "energy_above_hull_meV_per_atom": 74, "magnetic_order": "none"}, "notes_on_the_results": {"notes": ["The free electrons' plasma energy is 5.90 eV (6.1 across c and 5.4 along c). The plasmon is given for light polarised across c, where the crystal conducts best. That polarisation's ε₁ first rises through zero at 2.39 eV, but with an ε₂ of 12 that is too damped to count as a plasmon. The lowest zero that is sharp, or has little loss, is the plasmon at 12.38 eV.", "Up to 8 eV, the mean ε₂ of the transitions between bands has a local peak of 17 at 3.2 eV. For light polarised across c, the ε₂ of the transitions between bands is already over 1 at 0.3 eV, the lowest energy that is looked at, so no onset is given. A clear window, in which it stays under 1 just above the plasmon, is looked for only where the plasmon lies under 5 eV.", "The absorption of a small sphere of it in water has no strong, clear peak between 0.5 and 5 eV, but rises to 53 μm² per μm³ by 5 eV. The sphere's plasmon needs ε₁ near −3.5 and a small ε₂.", "From 3.59 eV to 4.39 eV, ε₁ is negative for one polarisation and positive for another, and that is the widest of several such stretches. But to count as hyperbolic it has to be larger in size than ε₂ in both, and no such range is 0.05 eV wide. Within that stretch it comes nearest at 4.06 eV, where ε is 1.7 + 13i across c and −1.7 + 12i along c."]}, "run_times": {"this_property": ["r²SCAN single point with independent-particle optics (4 atoms, 968 k-points, 484-point k-mesh for the optics, 67 bands, k·p interpolation between the k-points): 34 s on 4 vCPUs (AMD EPYC)."]}}